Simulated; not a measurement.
{"formula": "V6Fe5Ni", "space_group": "Immm", "property": "relaxed structure and formation energy", "method": {"name": "r²SCAN", "program": "dft", "known_error": "On magnetic metals in our tests, it missed measured formation enthalpies by 0.08 eV per atom and volumes by 2% on average. Its competing phases and elements may have used any of our builds. Put on one zero, their energies agreed within 0.13 meV per atom in nine of ten, but about one magnetic run in fifty ended in another state."}, "notes": ["A learned potential took the relaxation's first steps, and DFT finished it. No distortion of lower symmetry was looked for, except any that an order of spins or orbitals brings, so the crystal may be unstable against one.", "The hull is built from a list of measured and predicted phases of these elements, in the same method. Most of those were relaxed by a learned potential and then loosely by DFT, which in a few left the potential's cell as it was.", "In our tests the cohesive energies of 22 transition metals missed by 0.4 eV per atom on average, and a compound carries its elements' errors in proportion.", "The states at the Fermi level are averaged over about 0.1 eV.", "A label such as V1 counts that element's sites, in the structure's order.", "The formation energy is relative to bcc V, ferromagnetic bcc Fe and ferromagnetic fcc Ni.", "Our list of phases has no other structure of this formula, so none was compared.", "r²SCAN puts the magnetic metals Cr, Fe and Co too low in energy beside many of their compounds, so one that has been made can seem unstable, most of all where that element is among its competing phases. In our tests, the formation energies of CoSb, Co₂P, Zr₂Co, HfCo₂, FeGe, FeSi and Cr₃Si lay about 0.1 to 0.2 eV per atom above measured ones, but those of Pt's alloys with Cr or Fe (CrPt₃, FePt, FePt₃ and Fe₃Pt) lay about as far below.", "r²SCAN can give a metal moments that are too large, or that the real one lacks, and can choose the wrong order."], "structure": {"cell": {"a": 4.14, "b": 5.875, "c": 12.442}, "sites": [["V", "4g", 0, 0.2468, 0], ["V", "8l", 0, 0.2506, 0.3326], ["Fe", "2b", 0, 0.5, 0.5], ["Fe", "4i", 0, 0, 0.1672], ["Fe", "4j", 0.5, 0, 0.3379], ["Ni", "2c", 0.5, 0.5, 0]], "relaxed_in": "r²SCAN", "before_relaxation": {"source": "a calculated one from the Alexandria database", "space_group": "Immm", "cell": {"a": 4.078, "b": 5.775, "c": 12.261}, "sites": [["V", "4g", 0, 0.2455, 0], ["V", "8l", 0, 0.2513, 0.3313], ["Fe", "2b", 0, 0.5, 0.5], ["Fe", "4i", 0, 0, 0.1668], ["Fe", "4j", 0.5, 0, 0.3381], ["Ni", "2c", 0.5, 0.5, 0]]}}, "values": {"formation_energy_eV_per_atom": -0.053, "energy_above_hull_meV_per_atom": 85, "cohesive_energy_eV_per_atom": 4.72, "band_gap_eV": 0.0, "states_at_fermi_level_per_eV_per_atom": 0.93, "unenhanced_sommerfeld_coefficient_mJ_per_K2_per_mol_of_atoms": 2.2, "density_g_per_cm3": 7.06, "volume_Å3_per_atom": 12.61, "magnetic_order": "ferrimagnetic", "kind_of_order_is_decided_in_this_method": true, "net_moment_μB_per_formula_unit": 1.15, "dimensions_of_bonding": 3, "is_polar": false, "nearest_neighbours_Å": {"V–Fe": 2.51, "V–Ni": 2.55}, "neighbours": {"V1": "6 Fe (2 at 2.51, 2 at 2.53 and 2 at 2.54 Å), 2 Ni at 2.55 Å and 6 V (1 at 2.90, 4 at 2.94 and 1 at 2.97 Å)", "V2": "7 Fe at 2.53 to 2.58 Å, 1 Ni at 2.55 Å and 6 V (2 at 2.92, 1 at 2.93 and 3 at 2.94 Å)", "Fe1": "8 V (4 at 2.53 and 4 at 2.55 Å), 4 Fe at 2.93 Å and 2 Ni at 2.94 Å", "Fe2": "8 V (2 at 2.53 and 6 at 2.54 Å) and 6 Fe (2 at 2.93, 2 at 2.94 and 2 at 2.97 Å)", "Fe3": "8 V (2 at 2.51, 4 at 2.54 and 2 at 2.58 Å), 2 Ni at 2.89 Å and 4 Fe (2 at 2.94 and 2 at 2.97 Å)", "Ni": "8 V at 2.55 Å and 6 Fe (4 at 2.89 and 2 at 2.94 Å)"}, "lowest_mixture_of_other_formulas": [{"formula": "VFe2", "space_group": "I4/mmm", "share_of_atoms": 0.6, "formation_energy_eV_per_atom": -0.127, "structure_is_by_analogy": true}, {"formula": "V3Ni", "space_group": "Pm-3n", "share_of_atoms": 0.267, "formation_energy_eV_per_atom": -0.17, "structure_is_from": "the Materials Project"}, {"formula": "V6FeNi", "space_group": "Pm-3", "share_of_atoms": 0.133, "formation_energy_eV_per_atom": -0.128, "structure_is_from": "the Materials Project"}], "energy_above_that_mixture_meV_per_atom": 85}, "run_times": {"relaxation_and_ground_state": ["The learned potential PET-OMat, first guess at the structure, which DFT may not use (12 atoms): 11 s on 4 vCPUs (Intel Xeon).", "r²SCAN single point (12 atoms, 64 k-points, spin-polarised): 2.4 min on 4 vCPUs (AMD EPYC).", "r²SCAN single point (12 atoms, 243 k-points, spin-polarised, light settings): 2.7 min on 16 vCPUs (Intel Xeon).", "r²SCAN relaxation, 2 runs (spin-polarised): 35 s (12 atoms, 243 k-points, 7 steps) and 41 s (24 atoms, 140 k-points, 6 steps) on 16 vCPUs (Intel Xeon).", "r²SCAN single point, 6 runs (12 atoms, light settings): from 20 s (320 k-points) to 47 s (243 k-points, spin-polarised) on 4 vCPUs, summing to 3.2 min.", "r²SCAN single point, 81 runs (spin-polarised): from 7 s (12 atoms, 320 k-points, light settings) to 50 s (24 atoms, 324 k-points) on 16 vCPUs, summing to 38 min.", "r²SCAN single point, with its SCF unconverged (12 atoms, 243 k-points, spin-polarised, light settings): 3.4 min on 4 vCPUs (AMD EPYC).", "r²SCAN single point with band energies (12 atoms, 560 k-points, bands at 249 k-points, spin-polarised): 29 s on 16 vCPUs (Intel Xeon).", "Together these used 12 vCPU-hours."]}}